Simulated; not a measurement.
{"formula": "FeCo6Al5", "space_group": "Cmmm", "property": "plasma frequency and Fermi velocity", "method": {"name": "r²SCAN", "program": "The DFT code and BoltzTraP2 26.3.1", "known_error": "In our tests on 28 metals, its plasma frequencies missed the measured ones by 13% in the median and were mostly too high, most of all in the magnets Fe and FeSn, at 1.7 and 2.6 times the measured."}, "notes": ["BoltzTraP2 interpolated the bands from 363 irreducible k-points. The sums over the Fermi surface are at 300 K, without spin–orbit coupling. The plasma frequency is Drude's, unscreened. All electrons are taken to have one mean free path λ, which isn't calculated. Correlations that make electrons heavier are left out.", "These are the figures of the magnetic order that is given, and can change much with that order.", "The remaining notes are on the crystal's structure and ground state.", "r²SCAN puts the magnetic metals Cr, Fe and Co too low in energy beside many of their compounds, so one that has been made can seem unstable, most of all where that element is among its competing phases.", "r²SCAN can give a metal moments that are too large, or that the real one lacks, and can choose the wrong order."], "structure": {"cell": {"a": 4.038, "b": 12.133, "c": 5.589}, "sites": [["Fe", "2a", 0, 0, 0], ["Co", "4l", 0, 0.5, 0.2484], ["Co", "8n", 0, 0.1655, 0.2492], ["Al", "2d", 0, 0, 0.5], ["Al", "4i", 0, 0.3335, 0], ["Al", "4j", 0, 0.3322, 0.5]], "relaxed_in": "r²SCAN", "starting_structure": "a calculated one from the Alexandria database"}, "values": {"plasma_frequency_eV": 3.52, "rms_fermi_velocity_1e5_m_per_s": 4.21, "resistivity_times_mean_free_path_1e-16_ohm_m2": 17.5, "lowest_plasma_frequency_eV": 1.57, "highest_plasma_frequency_eV": 4.31, "resistivity_times_mean_free_path_along_best_axis_1e-16_ohm_m2": 11.9, "resistivity_times_mean_free_path_along_worst_axis_1e-16_ohm_m2": 70.5}, "ground_state": {"method": "r²SCAN", "program": "dft", "energy_above_hull_meV_per_atom": 31, "magnetic_order": "antiferromagnetic"}, "notes_on_the_results": {"notes": ["The plasma frequency is 4.31 eV along a, 4.01 along b and 1.57 along c, with a root mean square of 3.52.", "The resistivity times λ is 11.9 × 10⁻¹⁶ Ω m² along a, 13.7 along b and 70.5 along c, with a harmonic mean of 17.5."]}, "run_times": {"this_property": ["r²SCAN single point with band energies, 8 runs (24 atoms, 324 k-points, spin-polarised): from 43 s (bands at 66 k-points) to 76 s (bands at 182 k-points) on 16 vCPUs, summing to 7.1 min.", "BoltzTraP2, band interpolation and Boltzmann transport, 3 runs (24 atoms, 18 bands): from 7 s (66 irreducible k-points) to 7 s (363 irreducible k-points) on 4 vCPUs (Intel Xeon), summing to 21 s.", "Together these used 1.9 vCPU-hours."]}}